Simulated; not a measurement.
{"formula": "Ti2ZnAl3", "space_group": "Cmmm", "property": "electric field gradients and quadrupole couplings", "method": {"name": "r²SCAN", "program": "dft", "known_error": "In our tests on 74 crystals, 83 quadrupole couplings of various elements lay typically 10% from the measured ones, and within 25% four times in five, though small ones can be far off."}, "notes": ["The gradients are for atoms at rest. Vzz is the tensor's principal value of largest size. A coupling is the size of eQVzz/h, for the isotope's tabulated quadrupole moment Q (Stone, IAEA, INDC(NDS)-0833, 2021). A site's number counts its element's sites in the structure's order."], "caution": "Some of these results are doubtful; see the notes after them.", "values": {"sites": {"Ti": {"Vzz_1e21_V_per_m2": 2.26, "asymmetry": 0.61, "isotope": "49Ti", "quadrupole_coupling_size_MHz": 13.5, "highest_NQR_line_MHz": 2.79}, "Zn": {"Vzz_1e21_V_per_m2": 3.7, "asymmetry": 0.95, "isotope": "67Zn", "quadrupole_coupling_size_MHz": 10.9, "highest_NQR_line_MHz": 2.91}, "Al1": {"Vzz_1e21_V_per_m2": 2.3, "asymmetry": 0.38, "Vzz_axis": "along a", "isotope": "27Al", "quadrupole_coupling_size_MHz": 8.15, "highest_NQR_line_MHz": 2.38}, "Al2": {"Vzz_1e21_V_per_m2": 1.9, "asymmetry": 0.87, "Vzz_axis": "along b", "isotope": "27Al", "quadrupole_coupling_size_MHz": 6.74, "highest_NQR_line_MHz": 1.82}}}, "structure": {"cell": {"a": 3.898, "b": 12.113, "c": 3.931}, "sites": [["Ti", "4i", 0, 0.3408, 0], ["Zn", "2a", 0, 0, 0], ["Al", "2c", 0.5, 0, 0.5], ["Al", "4j", 0, 0.171, 0.5]], "relaxed_in": "r²SCAN", "starting_structure": "a calculated one, made by putting other elements into a structure from the Materials Project or the Crystallography Open Database and relaxing it with the learned potential PET-OMat"}, "ground_state": {"method": "r²SCAN", "program": "dft", "energy_above_hull_meV_per_atom": 0, "magnetic_order": "none"}, "notes_on_the_results": {"notes": ["By Löwdin's projections, Al1's p orbital along the axis of Vzz holds 0.79 electrons, and the two across it 0.92 each on average; Al2's p orbital along the axis of Vzz holds 0.77 electrons, and the two across it 0.89 each on average. These counts move charge from anions to cations, so they compare only between sites with like neighbours, and to about 0.03 electron. In our tests an imbalance of under 0.2 electron followed the gradient poorly.", "At Ti and Zn, a coarser mesh of k-points may change the gradient by up to a quarter, or by 0.04 × 10²¹ V/m² where it is small.", "Where the asymmetry is near 1, Vzz's sign and axis say little."]}, "run_times": {"this_property": ["r²SCAN single point with electric field gradients (6 atoms, 4,200 k-points): 17 s on 16 vCPUs (Intel Xeon).", "r²SCAN single point with electric field gradients (6 atoms, 2,080 k-points): 21 s on 4 vCPUs (AMD EPYC).", "r²SCAN single point (6 atoms, 972 k-points): 15 s on 4 vCPUs (AMD EPYC).", "Together these used 6.9 vCPU-minutes."]}}